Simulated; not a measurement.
{"formula": "Cu3Ni3S8", "space_group": "R-3m", "property": "magnetic ground state among collinear orders", "method": {"name": "r²SCAN", "program": "dft", "known_error": "On metals of V to Ni other than oxides and halides in our tests, it told rightly whether a magnet has a net moment or is an antiferromagnet in 82 of 96, made strong magnets' net moments 14% too large on average, and gave moments to 13 of 22 that have no magnetic order. Its competing phases and elements may have used any of our builds. Put on one zero, their energies agreed within 0.13 meV per atom in nine of ten, but about one magnetic run in fifty ended in another state."}, "notes": ["The moments are spins alone, and a site's is that within a sphere whose radius is about 0.4 of its atom's shortest bond.", "A label such as Cu1 counts that element's sites, in the structure's order.", "The polarisation is averaged over about 0.1 eV.", "Moments that are too large can reverse the polarisation's sign, as they do in iron.", "In our tests r²SCAN made most magnetic metals' net moments too large, a few by over half. A weak moment can be several times too large, and even a large one may not be real.", "Without a U, r²SCAN can turn an insulating sulfide or selenide with moments into a metal, as r²SCAN did GaV₄S₈ in our tests, though most such metals had no gap in HSE06 either."], "caution": "Some of these results are doubtful; see the notes after them.", "values": {"magnetic_order": "ferromagnetic", "kind_of_order_is_decided_in_this_method": true, "net_moment_μB_per_formula_unit": 1.56, "magnetisation_T": 0.083, "site_moments_μB": {"Cu1": 0.1, "Ni": 0.45}, "spin_polarisation_at_fermi_level_percent": 46, "list_of_orders": [{"order": "parallel spins", "energy_meV_per_magnetic_atom": 0}, {"order": "spins opposed in half of the Ni–Ni pairs at 6.78 Å (0.4 μB on only 1/3 of the Ni)", "energy_meV_per_magnetic_atom": 16.1}, {"order": "spins opposed in 2/3 of the Cu1–Cu1 pairs at 6.78 Å (0.2 μB on Cu and no moment on Ni)", "energy_meV_per_magnetic_atom": 19.0}]}, "structure": {"cell": {"a": 6.779, "c": 16.611}, "sites": [["Cu", "3a", 0, 0, 0], ["Cu", "6c", 0, 0, 0.3767], ["Ni", "9d", 0.5, 0, 0.5], ["S", "6c", 0, 0, 0.2398], ["S", "18h", 0.1544, 0.8456, 0.0898]], "relaxed_in": "r²SCAN", "starting_structure": "a calculated one from the Alexandria database"}, "ground_state": {"method": "r²SCAN", "program": "dft", "energy_above_hull_meV_per_atom": 47}, "notes_on_the_results": {"notes": ["By their coarse meshes of k-points, the list's energies can be several meV off.", "DFT often gives a metal weak moments that the real one lacks, so this one's may not be real.", "This is the lowest state found from eight collinear starts. The list's distances and energies, per Ni, are from rougher runs with fewer k-points, on the structure relaxed from parallel spins. With the two compared states relaxed and with the full k-points, the best other state lies 14.9 meV per Ni higher. The list leaves out the state without moments, which lies at +22."]}}